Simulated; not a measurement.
{"material": "AlAs₀.₂₅P₀.₇₅/MgS₀.₅Se₀.₅ on GaAs(110)", "family": "junctions between semiconductors of different families", "design": {"substrate": "GaAs", "face": "110", "first": "AlAs0.25P0.75", "second": "MgS0.5Se0.5"}, "junction": "AlAs₀.₂₅P₀.₇₅/MgS₀.₅Se₀.₅ on GaAs(110)", "substrate": "GaAs", "face": "110", "method": "VASP. Each layer is strained to the substrate's lattice and relaxed in r²SCAN+rVV10. Its band edges are HSE06's, plus the shift that spin–orbit coupling gives the valence edge in r²SCAN. A superlattice of the two, relaxed in r²SCAN, lines them up. An alloy's conduction edge is the centre of its lowest unfolded valley. Its valence edge comes from the centre of its cell's three top levels, split again by the standard three-band formula, with its parents' calculated splitting under this strain and the cell's own strength of spin–orbit coupling.", "check_against_measurements": {"summary": "Against 14 measured junctions between families, the barrier for holes missed by 0.38 eV on average and by up to 0.75. Ten have germanium or its tin alloy as one side, six of them from one laboratory, and all ten steps came out too large in size. Only two join a III–V to a II–VI, and both came out about 0.2 eV too small. The other two, with silicon and copper chloride, came out 0.6 eV too small, and silicon-rich layers were left out of these rules after that was seen. Ten were measured on (001), where the offset depends on the interface's make-up, and all were calculated on (110). Barriers for electrons missed by 0.34 on average, their changes were no better than predicting none, and the gaps weren't scored.", "properties": {"barrier for holes": {"bar": "missed, with values 0.38 eV off on average against a bar of 0.34, though its error in a change is 0.17 where predicting no change has 0.49", "least_change_taken_as_resolved": "0.65 eV"}}, "failed": {"barrier for electrons": "an error in a change of 0.34 eV, against a bar of 0.17 and 0.33 for predicting no change"}}, "limits": "The atoms are at rest and the interfaces abrupt. Each layer is taken as coherent and uniform, whether or not it could be grown so. This method's gaps are mostly too small, by up to about 0.3 eV in cubic III–V compounds, 0.5 in cubic II–VI ones and 0.9 in ZnO, so it can close a narrow gap that is really open. Real interfaces between families mix and dope each other, which is left out. Against the centre of the top levels in cells of 256 atoms, in r²SCAN without spin–orbit coupling, an alloy's valence edge was mostly within 0.04 eV, but up to 0.12 too low in alloys of very unlike anions, whose highest, partly localised level lay up to 0.18 above it. The small cell also mixes the valleys, so the conduction edge can lie 0.3 eV above the cell's lowest level, and is then uncertain by about 0.1.", "definition": "A barrier is the step in energy that a carrier meets in passing from the first layer into the second, as the mean of the superlattice's two interfaces. For electrons it is the second layer's conduction edge less the first's, and for holes the first layer's valence edge less the second's.", "barriers_eV": {"HSE06": {"electrons": 0.374, "holes": 1.528}, "HSE06 with spin–orbit coupling": {"electrons": 0.374, "holes": 1.486}}, "alignment_as_calculated": "of type I, with both carriers in the first layer, though its smaller barrier is near enough to zero for the method's error to change the type", "first_layer": {"material": "AlAs0.25P0.75", "cell": "one special quasirandom structure of 32 atoms", "unstrained_a_by_Vegards_law_A": 5.514, "mean_strain_in_plane_percent": 2.48, "strain_along_growth_axis_percent": -1.37, "mean_tensile_stress_in_plane_GPa": 4.4, "mean_bond_lengths_A": {"Al–As": 2.463, "Al–P": 2.402}, "band_gap_eV": {"HSE06": 1.997, "HSE06 with spin–orbit coupling": 1.983}, "HSE06_valleys_above_conduction_edge_eV": {"X": [0.0, 0.0, 0.03], "Δ": [0.15, 0.16, 0.18], "L": [0.89, 0.89, 1.18, 1.18], "Γ": [1.22]}, "splitting_of_top_two_valence_bands_from_its_parents_under_this_strain_eV": 0.251, "small_cells_own_highest_level_above_the_valence_edge_eV": 0.041, "structure_before_relaxing": {"cell_A": [[7.992, 0.0, 0.0], [0.0, 11.302, 0.0], [0.0, 0.0, 7.684]], "symbols": ["Al", "As", "Al", "As", "Al", "P", "Al", "P", "Al", "P", "Al", "As", "Al", "P", "Al", "As", "Al", "P", "Al", "P", "Al", "P", "Al", "P", "Al", "P", "Al", "P", "Al", "P", "Al", "P"], "positions_A": [[0.0, 0.0, 0.96], [0.0, 1.413, 2.882], [1.998, 2.826, 2.882], [1.998, 4.238, 0.96], [0.0, 0.0, 4.802], [0.0, 1.413, 6.723], [1.998, 2.826, 6.723], [1.998, 4.238, 4.802], [0.0, 5.651, 0.96], [0.0, 7.064, 2.882], [1.998, 8.476, 2.882], [1.998, 9.889, 0.96], [0.0, 5.651, 4.802], [0.0, 7.064, 6.723], [1.998, 8.476, 6.723], [1.998, 9.889, 4.802], [3.996, 0.0, 0.96], [3.996, 1.413, 2.882], [5.994, 2.826, 2.882], [5.994, 4.238, 0.96], [3.996, 0.0, 4.802], [3.996, 1.413, 6.723], [5.994, 2.826, 6.723], [5.994, 4.238, 4.802], [3.996, 5.651, 0.96], [3.996, 7.064, 2.882], [5.994, 8.476, 2.882], [5.994, 9.889, 0.96], [3.996, 5.651, 4.802], [3.996, 7.064, 6.723], [5.994, 8.476, 6.723], [5.994, 9.889, 4.802]]}, "structure_after_relaxing": {"cell_A": [[7.992, 0.0, 0.0], [0.0, 11.302, 0.0], [0.0, 0.0, 7.691]], "symbols": ["Al", "As", "Al", "As", "Al", "P", "Al", "P", "Al", "P", "Al", "As", "Al", "P", "Al", "As", "Al", "P", "Al", "P", "Al", "P", "Al", "P", "Al", "P", "Al", "P", "Al", "P", "Al", "P"], "positions_A": [[-0.044, -0.017, 0.921], [-0.019, 1.441, 2.889], [2.042, 2.816, 2.924], [2.004, 4.266, 0.953], [-0.051, -0.024, 4.846], [-0.022, 1.437, 6.723], [1.999, 2.78, 6.691], [2.005, 4.261, 4.816], [-0.049, 5.662, 0.962], [-0.022, 7.065, 2.893], [1.998, 8.391, 2.884], [2.005, 9.894, 0.956], [-0.009, 5.627, 4.807], [-0.022, 7.065, 6.722], [2.004, 8.383, 6.73], [2.005, 9.894, 4.812], [4.04, 0.02, 0.959], [4.019, 1.437, 2.89], [5.953, 2.868, 2.886], [5.987, 4.263, 0.953], [4.046, 0.012, 4.809], [4.017, 1.438, 6.724], [5.992, 2.832, 6.727], [5.987, 4.264, 4.815], [4.044, 5.671, 0.955], [4.017, 7.065, 2.892], [5.993, 8.471, 2.891], [5.986, 9.89, 0.955], [4.005, 5.635, 4.814], [4.017, 7.066, 6.721], [5.987, 8.463, 6.723], [5.986, 9.891, 4.813]]}}, "second_layer": {"material": "MgS0.5Se0.5", "cell": "one special quasirandom structure of 32 atoms", "unstrained_a_by_Vegards_law_A": 5.79, "mean_strain_in_plane_percent": -2.4, "strain_along_growth_axis_percent": 2.36, "mean_tensile_stress_in_plane_GPa": -2.0, "mean_bond_lengths_A": {"Mg–S": 2.439, "Mg–Se": 2.54}, "band_gap_eV": {"HSE06": 3.898, "HSE06 with spin–orbit coupling": 3.843}, "HSE06_valleys_above_conduction_edge_eV": {"Γ": [0.0], "X": [0.39, 0.39, 0.29], "Δ": [0.58, 0.58, 0.5], "L": [1.77, 1.77, 1.53, 1.53]}, "splitting_of_top_two_valence_bands_from_its_parents_under_this_strain_eV": 0.134, "small_cells_own_highest_level_above_the_valence_edge_eV": 0.041, "structure_before_relaxing": {"cell_A": [[7.992, 0.0, 0.0], [0.0, 11.302, 0.0], [0.0, 0.0, 8.309]], "symbols": ["Mg", "S", "Mg", "S", "Mg", "S", "Mg", "S", "Mg", "Se", "Mg", "S", "Mg", "S", "Mg", "Se", "Mg", "Se", "Mg", "S", "Mg", "S", "Mg", "Se", "Mg", "Se", "Mg", "Se", "Mg", "Se", "Mg", "Se"], "positions_A": [[0.0, 0.0, 1.039], [0.0, 1.413, 3.116], [1.998, 2.826, 3.116], [1.998, 4.238, 1.039], [0.0, 0.0, 5.193], [0.0, 1.413, 7.27], [1.998, 2.826, 7.27], [1.998, 4.238, 5.193], [0.0, 5.651, 1.039], [0.0, 7.064, 3.116], [1.998, 8.476, 3.116], [1.998, 9.889, 1.039], [0.0, 5.651, 5.193], [0.0, 7.064, 7.27], [1.998, 8.476, 7.27], [1.998, 9.889, 5.193], [3.996, 0.0, 1.039], [3.996, 1.413, 3.116], [5.994, 2.826, 3.116], [5.994, 4.238, 1.039], [3.996, 0.0, 5.193], [3.996, 1.413, 7.27], [5.994, 2.826, 7.27], [5.994, 4.238, 5.193], [3.996, 5.651, 1.039], [3.996, 7.064, 3.116], [5.994, 8.476, 3.116], [5.994, 9.889, 1.039], [3.996, 5.651, 5.193], [3.996, 7.064, 7.27], [5.994, 8.476, 7.27], [5.994, 9.889, 5.193]]}, "structure_after_relaxing": {"cell_A": [[7.992, 0.0, 0.0], [0.0, 11.302, 0.0], [0.0, 0.0, 8.382]], "symbols": ["Mg", "S", "Mg", "S", "Mg", "S", "Mg", "S", "Mg", "Se", "Mg", "S", "Mg", "S", "Mg", "Se", "Mg", "Se", "Mg", "S", "Mg", "S", "Mg", "Se", "Mg", "Se", "Mg", "Se", "Mg", "Se", "Mg", "Se"], "positions_A": [[0.069, 0.102, 1.046], [0.028, 1.43, 3.116], [1.929, 2.947, 3.134], [1.974, 4.174, 1.016], [0.002, 0.193, 5.241], [0.032, 1.42, 7.363], [1.997, 2.854, 7.333], [1.968, 4.166, 5.263], [0.001, 5.599, 0.976], [0.022, 6.979, 3.126], [1.998, 8.564, 3.083], [1.977, 9.899, 1.035], [0.06, 5.674, 5.319], [0.02, 7.008, 7.362], [1.933, 8.511, 7.407], [1.974, 9.901, 5.263], [3.928, 0.035, 0.981], [3.963, 1.431, 3.117], [6.055, 2.85, 3.064], [6.02, 4.172, 1.018], [3.988, 0.127, 5.309], [3.973, 1.434, 7.365], [6.004, 2.768, 7.407], [6.026, 4.146, 5.263], [3.996, 5.524, 1.035], [3.977, 6.981, 3.121], [5.995, 8.503, 3.142], [6.016, 9.906, 1.027], [3.939, 5.576, 5.238], [3.973, 6.996, 7.347], [6.052, 8.444, 7.331], [6.013, 9.916, 5.258]]}}, "superlattice_before_relaxing": {"cell_A": [[7.992, 0.0, 0.0], [0.0, 11.302, 0.0], [0.0, 0.0, 32.146]], "symbols": ["Al", "As", "Al", "As", "Al", "P", "Al", "P", "Al", "P", "Al", "As", "Al", "P", "Al", "As", "Al", "P", "Al", "P", "Al", "P", "Al", "P", "Al", "P", "Al", "P", "Al", "P", "Al", "P", "Al", "As", "Al", "As", "Al", "P", "Al", "P", "Al", "P", "Al", "As", "Al", "P", "Al", "As", "Al", "P", "Al", "P", "Al", "P", "Al", "P", "Al", "P", "Al", "P", "Al", "P", "Al", "P", "Mg", "S", "Mg", "S", "Mg", "S", "Mg", "S", "Mg", "Se", "Mg", "S", "Mg", "S", "Mg", "Se", "Mg", "Se", "Mg", "S", "Mg", "S", "Mg", "Se", "Mg", "Se", "Mg", "Se", "Mg", "Se", "Mg", "Se", "Mg", "S", "Mg", "S", "Mg", "S", "Mg", "S", "Mg", "Se", "Mg", "S", "Mg", "S", "Mg", "Se", "Mg", "Se", "Mg", "S", "Mg", "S", "Mg", "Se", "Mg", "Se", "Mg", "Se", "Mg", "Se", "Mg", "Se"], "positions_A": [[7.947, 11.285, 0.921], [7.972, 1.441, 2.889], [2.042, 2.816, 2.924], [2.004, 4.266, 0.953], [7.941, 11.278, 4.846], [7.97, 1.437, 6.723], [1.999, 2.78, 6.691], [2.005, 4.261, 4.816], [7.942, 5.662, 0.962], [7.97, 7.065, 2.893], [1.998, 8.391, 2.884], [2.005, 9.894, 0.956], [7.983, 5.627, 4.807], [7.97, 7.065, 6.722], [2.004, 8.383, 6.73], [2.005, 9.894, 4.812], [4.04, 0.02, 0.959], [4.019, 1.437, 2.89], [5.953, 2.868, 2.886], [5.987, 4.263, 0.953], [4.046, 0.012, 4.809], [4.017, 1.438, 6.724], [5.992, 2.832, 6.727], [5.987, 4.264, 4.815], [4.044, 5.671, 0.955], [4.017, 7.065, 2.892], [5.993, 8.471, 2.891], [5.986, 9.89, 0.955], [4.005, 5.635, 4.814], [4.017, 7.066, 6.721], [5.987, 8.463, 6.723], [5.986, 9.891, 4.813], [7.947, 11.285, 8.612], [7.972, 1.441, 10.58], [2.042, 2.816, 10.616], [2.004, 4.266, 8.645], [7.941, 11.278, 12.537], [7.97, 1.437, 14.414], [1.999, 2.78, 14.382], [2.005, 4.261, 12.507], [7.942, 5.662, 8.653], [7.97, 7.065, 10.584], [1.998, 8.391, 10.575], [2.005, 9.894, 8.647], [7.983, 5.627, 12.498], [7.97, 7.065, 14.413], [2.004, 8.383, 14.421], [2.005, 9.894, 12.504], [4.04, 0.02, 8.65], [4.019, 1.437, 10.582], [5.953, 2.868, 10.578], [5.987, 4.263, 8.644], [4.046, 0.012, 12.501], [4.017, 1.438, 14.415], [5.992, 2.832, 14.418], [5.987, 4.264, 12.506], [4.044, 5.671, 8.646], [4.017, 7.065, 10.584], [5.993, 8.471, 10.582], [5.986, 9.89, 8.646], [4.005, 5.635, 12.505], [4.017, 7.066, 14.412], [5.987, 8.463, 14.414], [5.986, 9.891, 12.504], [0.069, 0.102, 16.429], [0.028, 1.43, 18.498], [1.929, 2.947, 18.516], [1.974, 4.174, 16.398], [0.002, 0.193, 20.623], [0.032, 1.42, 22.746], [1.997, 2.854, 22.715], [1.968, 4.166, 20.646], [0.001, 5.599, 16.358], [0.022, 6.979, 18.508], [1.998, 8.564, 18.466], [1.977, 9.899, 16.417], [0.06, 5.674, 20.701], [0.02, 7.008, 22.744], [1.933, 8.511, 22.789], [1.974, 9.901, 20.645], [3.928, 0.035, 16.363], [3.963, 1.431, 18.5], [6.055, 2.85, 18.446], [6.02, 4.172, 16.401], [3.988, 0.127, 20.691], [3.973, 1.434, 22.747], [6.004, 2.768, 22.789], [6.026, 4.146, 20.645], [3.996, 5.524, 16.418], [3.977, 6.981, 18.503], [5.995, 8.503, 18.524], [6.016, 9.906, 16.409], [3.939, 5.576, 20.62], [3.973, 6.996, 22.73], [6.052, 8.444, 22.713], [6.013, 9.916, 20.64], [0.069, 0.102, 24.81], [0.028, 1.43, 26.88], [1.929, 2.947, 26.898], [1.974, 4.174, 24.78], [0.002, 0.193, 29.005], [0.032, 1.42, 31.127], [1.997, 2.854, 31.097], [1.968, 4.166, 29.027], [0.001, 5.599, 24.74], [0.022, 6.979, 26.89], [1.998, 8.564, 26.847], [1.977, 9.899, 24.799], [0.06, 5.674, 29.082], [0.02, 7.008, 31.126], [1.933, 8.511, 31.171], [1.974, 9.901, 29.027], [3.928, 0.035, 24.745], [3.963, 1.431, 26.881], [6.055, 2.85, 26.828], [6.02, 4.172, 24.782], [3.988, 0.127, 29.073], [3.973, 1.434, 31.129], [6.004, 2.768, 31.171], [6.026, 4.146, 29.027], [3.996, 5.524, 24.799], [3.977, 6.981, 26.885], [5.995, 8.503, 26.906], [6.016, 9.906, 24.791], [3.939, 5.576, 29.002], [3.973, 6.996, 31.111], [6.052, 8.444, 31.095], [6.013, 9.916, 29.022]]}, "superlattice_after_relaxing": {"cell_A": [[7.992, 0.0, 0.0], [0.0, 11.302, 0.0], [0.0, 0.0, 32.146]], "symbols": ["Al", "As", "Al", "As", "Al", "P", "Al", "P", "Al", "P", "Al", "As", "Al", "P", "Al", "As", "Al", "P", "Al", "P", "Al", "P", "Al", "P", "Al", "P", "Al", "P", "Al", "P", "Al", "P", "Al", "As", "Al", "As", "Al", "P", "Al", "P", "Al", "P", "Al", "As", "Al", "P", "Al", "As", "Al", "P", "Al", "P", "Al", "P", "Al", "P", "Al", "P", "Al", "P", "Al", "P", "Al", "P", "Mg", "S", "Mg", "S", "Mg", "S", "Mg", "S", "Mg", "Se", "Mg", "S", "Mg", "S", "Mg", "Se", "Mg", "Se", "Mg", "S", "Mg", "S", "Mg", "Se", "Mg", "Se", "Mg", "Se", "Mg", "Se", "Mg", "Se", "Mg", "S", "Mg", "S", "Mg", "S", "Mg", "S", "Mg", "Se", "Mg", "S", "Mg", "S", "Mg", "Se", "Mg", "Se", "Mg", "S", "Mg", "S", "Mg", "Se", "Mg", "Se", "Mg", "Se", "Mg", "Se", "Mg", "Se"], "positions_A": [[7.958, 11.343, 0.96], [7.974, 1.58, 2.867], [2.038, 2.956, 2.928], [1.998, 4.363, 0.944], [7.943, 11.412, 4.836], [7.971, 1.571, 6.721], [1.999, 2.919, 6.705], [2.005, 4.396, 4.827], [7.953, 5.717, 1.02], [7.972, 7.208, 2.875], [1.997, 8.537, 2.871], [2.005, 10.005, 0.925], [7.985, 5.765, 4.802], [7.971, 7.2, 6.719], [2.004, 8.523, 6.746], [2.006, 10.025, 4.818], [4.03, 0.073, 1.015], [4.017, 1.578, 2.877], [5.957, 3.007, 2.908], [5.993, 4.385, 0.991], [4.045, 0.148, 4.804], [4.016, 1.574, 6.72], [5.993, 2.969, 6.746], [5.988, 4.401, 4.838], [4.034, 5.7, 1.052], [4.016, 7.209, 2.889], [5.995, 8.617, 2.902], [5.988, 10.029, 0.99], [4.004, 5.774, 4.818], [4.017, 7.202, 6.728], [5.988, 8.599, 6.739], [5.985, 10.024, 4.831], [7.948, 11.425, 8.618], [7.97, 1.569, 10.597], [2.042, 2.945, 10.646], [2.004, 4.398, 8.67], [7.947, 11.418, 12.569], [7.991, 1.569, 14.437], [1.995, 2.872, 14.372], [2.005, 4.404, 12.543], [7.944, 5.8, 8.653], [7.969, 7.204, 10.579], [1.998, 8.529, 10.615], [2.006, 10.029, 8.676], [7.992, 5.77, 12.492], [7.991, 7.173, 14.401], [1.998, 8.47, 14.445], [2.008, 10.033, 12.568], [4.04, 0.157, 8.648], [4.021, 1.57, 10.578], [5.955, 3.006, 10.606], [5.988, 4.398, 8.667], [4.042, 0.159, 12.504], [3.998, 1.58, 14.394], [5.998, 2.872, 14.377], [5.988, 4.408, 12.544], [4.043, 5.806, 8.653], [4.019, 7.204, 10.586], [5.994, 8.614, 10.597], [5.987, 10.029, 8.66], [3.997, 5.783, 12.51], [3.996, 7.173, 14.423], [5.993, 8.468, 14.34], [5.985, 10.027, 12.536], [0.069, 0.03, 16.42], [0.027, 1.303, 18.519], [1.938, 2.801, 18.501], [1.988, 4.09, 16.37], [0.005, 0.049, 20.624], [0.023, 1.285, 22.739], [1.992, 2.712, 22.709], [1.974, 4.02, 20.634], [-0.001, 5.56, 16.315], [0.024, 6.831, 18.536], [1.998, 8.411, 18.459], [1.985, 9.759, 16.397], [0.063, 5.516, 20.713], [0.02, 6.863, 22.745], [1.931, 8.365, 22.761], [1.973, 9.76, 20.624], [3.928, -0.022, 16.324], [3.966, 1.287, 18.516], [6.051, 2.714, 18.414], [6.003, 4.094, 16.361], [3.99, -0.026, 20.7], [3.973, 1.294, 22.748], [5.999, 2.64, 22.77], [6.02, 4.008, 20.619], [3.996, 5.536, 16.315], [3.973, 6.835, 18.511], [5.995, 8.34, 18.524], [6.007, 9.785, 16.406], [3.935, 5.441, 20.627], [3.973, 6.86, 22.73], [6.057, 8.299, 22.701], [6.017, 9.771, 20.625], [0.065, -0.037, 24.8], [0.024, 1.297, 26.858], [1.932, 2.795, 26.873], [1.973, 4.039, 24.766], [-0.006, 0.05, 28.969], [-0.012, 1.289, 31.122], [1.994, 2.742, 31.1], [1.968, 4.018, 28.997], [0.001, 5.466, 24.747], [0.025, 6.832, 26.908], [1.993, 8.421, 26.785], [1.976, 9.766, 24.755], [0.053, 5.518, 29.108], [-0.019, 6.918, 31.153], [1.934, 8.415, 31.081], [1.971, 9.779, 28.931], [3.932, -0.103, 24.747], [3.969, 1.287, 26.889], [6.055, 2.712, 26.803], [6.016, 4.042, 24.764], [3.999, -0.028, 29.084], [4.009, 1.303, 31.171], [6.0, 2.761, 31.225], [6.021, 4.001, 28.996], [3.993, 5.391, 24.8], [3.971, 6.84, 26.889], [5.997, 8.35, 26.893], [6.016, 9.759, 24.78], [3.94, 5.432, 29.009], [4.014, 6.936, 31.084], [6.057, 8.474, 31.175], [6.019, 9.776, 28.99]]}, "run_times": ["r²SCAN+rVV10 relaxation of a strained layer in VASP, 2 runs (32 atoms): 941 to 3,789 s each on 16 vCPUs (AMD EPYC, Intel Xeon).", "r²SCAN and HSE06 levels of a strained layer in VASP, 2 runs (32 atoms): 481 to 795 s each on 16 vCPUs (AMD EPYC, Intel Xeon).", "r²SCAN levels of a strained layer, without and with spin–orbit coupling, in VASP, 2 runs (32 atoms): 209 to 644 s each on 16 vCPUs (AMD EPYC).", "r²SCAN relaxation of the superlattice in VASP (128 atoms): 2,445 s on 60 vCPUs (AMD EPYC)."]}